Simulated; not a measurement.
{"formula": "SrMg11Zn", "space_group": "C2/m", "property": "plasma frequency and Fermi velocity", "method": {"name": "r²SCAN", "program": "The DFT code and BoltzTraP2 26.3.1", "known_error": "In our tests on 28 metals, its plasma frequencies missed the measured ones by 13% in the median and were mostly too high, most of all in the magnets Fe and FeSn, at 1.7 and 2.6 times the measured."}, "notes": ["BoltzTraP2 interpolated the bands from 4365 irreducible k-points. The sums over the Fermi surface are at 300 K, without spin–orbit coupling. The plasma frequency is Drude's, unscreened. All electrons are taken to have one mean free path λ, which isn't calculated. Correlations that make electrons heavier are left out."], "structure": {"cell": {"a": 5.805, "b": 14.594, "c": 7.795, "beta": 110.38}, "sites": [["Sr", "2a", 0, 0, 0], ["Mg", "2c", 0, 0, 0.5], ["Mg", "4e", 0.25, 0.25, 0], ["Mg", "8j", 0.102, 0.3934, 0.2248], ["Mg", "8j", 0.1762, 0.175, 0.358], ["Zn", "2d", 0, 0.5, 0.5]], "relaxed_in": "r²SCAN", "starting_structure": "a calculated one from the Alexandria database"}, "values": {"plasma_frequency_eV": 4.39, "rms_fermi_velocity_1e5_m_per_s": 6.81, "resistivity_times_mean_free_path_1e-16_ohm_m2": 18.7, "lowest_plasma_frequency_eV": 4.0, "highest_plasma_frequency_eV": 5.03, "resistivity_times_mean_free_path_along_best_axis_1e-16_ohm_m2": 15.4, "resistivity_times_mean_free_path_along_worst_axis_1e-16_ohm_m2": 21.4}, "ground_state": {"method": "r²SCAN", "program": "dft", "energy_above_hull_meV_per_atom": 12, "magnetic_order": "none"}, "notes_on_the_results": {"notes": ["The plasma frequency is 5.03 eV at 5° from a, 4.06 along b and 4.00 at 5° from the normal to the ab plane, with a root mean square of 4.39. On their own k-mesh, these sums have 0.38 states per eV and atom at the Fermi level.", "The resistivity times λ is 15.4 × 10⁻¹⁶ Ω m² at 5° from a, 20.6 along b and 21.4 at 5° from the normal to the ab plane, with a harmonic mean of 18.7."]}, "run_times": {"this_property": ["r²SCAN single point with band energies, 10 runs (13 atoms, 192 k-points): from 14 s (bands at 77 k-points) to 87 s (bands at 2,183 k-points) on 16 vCPUs (AMD EPYC), summing to 5.1 min.", "BoltzTraP2, band interpolation and Boltzmann transport, 4 runs (13 atoms): from 7 s (7 bands, 77 irreducible k-points) to 16 s (7 bands, 1,525 irreducible k-points) on 4 vCPUs (AMD EPYC), summing to 39 s.", "BoltzTraP2, band interpolation and Boltzmann transport (13 atoms, 8 bands, 4,365 irreducible k-points): 50 s on 32 vCPUs (Intel Xeon).", "Together these used 1.8 vCPU-hours."]}}